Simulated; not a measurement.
{"fragment": "IrF", "formula": "IrF", "covered_by": "Al*, 16 in the cell, or 15.6 a nm²", "face": "IrAl(110)", "about": "Part of a network of reactions for the thermal atomic layer deposition of IrAl on itself. The slab was cut from the crystal at rev-vdW-DF2's lattice (a = 3.006 Å), and is 6.5 Å thick, with its lowest 50% of atoms held and Al and Ir outermost. In rev-vdW-DF2 it had the lowest surface energy, by only 1 to 3%, of 8 endings of 5 low-index faces that aren't polar, each in its smallest cell, at chemical potentials midway between those of the film's equilibria with its two neighbouring solids. In rev-vdW-DF2's tests of this slab with Cl, CO and an adatom, a finer k-mesh than the energies' moved an energy of adsorption by up to 0.04 eV (2.2%), a wider cell (where the site was the same) by 0.02 eV (1.0%), and more held layers by 0.08 eV (4.1%), where the percentages are of those energies' mean size.", "method": "Plane-wave PAW DFT in our DFT code. rev-vdW-DF2 made the structures and vibrations, from starts that learned potentials proposed, and r²SCAN+rVV10, optB88-vdW and RPBE are single points on those structures. optB88-vdW is close kin to rev-vdW-DF2, so their agreement shows little. RPBE has no dispersion, so it binds large fragments too weakly, to the slab and to each other. A star marks what is adsorbed. Energies are electronic, with no zero-point energy unless they say so. PET-MAD ran with D3 dispersion. The slab is Al32Ir32, with its lowest 32 atoms held, in a cell of 1.02 nm² by 25 Å, with a dipole correction. Its k-mesh is 2×2 shifted for structures and 3×3 for energies, which are extrapolated from a Gaussian smearing of 0.2 eV. Each energy had a search for lower electronic states. rev-vdW-DF2's also tested for a magnet, and the other methods have spin only where it found one. In a bond or a structure the slab's atoms are marked (s) and the layer's (l), and z is from the slab's highest atom under the layer alone. Atoms count as bonded within 1.22 times the sum of their covalent radii plus 0.1 Å, and hollows of different stacking aren't told apart. Wavenumbers are with the slab held still, so by the reduced mass the stretch of a bond to one of its atoms is too low, by up to about half where that atom is much the lighter. The layer is held still too, so the stretch of a heavy atom's bond to one of its light atoms can be several times too low. The layer serves as the surface. Its atoms stay near their places in the lowest arrangement found in which all touch the slab, and none of the slab's moves by over about 1.8 Å. Each energy is taken against that layer alone. Whatever the equation names is added to the whole layer. Whether such a layer would form, or last at a process's temperature, isn't tested here.", "the_layer_alone_in_rev-vdW-DF2": {"copies_by_their_bonds": {"Al to 1 Al and 2 Ir": 8, "Al to 2 Al and 1 Ir": 8}, "contacts_of_bonding_length_between_copies": {"Al–Al": 48}}, "known_errors": ["Against 9 binding energies of H, O and small molecules on Ru, Rh and Ir, derived from measurements, the mean absolute error was 0.33 eV (29% of the mean size) in rev-vdW-DF2, 0.49 (43%) in r²SCAN+rVV10, 0.33 (29%) in optB88-vdW and 0.29 (25%) in RPBE. In rev-vdW-DF2, all of them were too strong. RPBE's error is mostly that of NH₃ and two alkanes, which it binds too weakly or not at all. In rev-vdW-DF2, 7 differences between them of over 0.2 eV (0.61 on average) were 25% off, and 100% had the right sign. So rev-vdW-DF2 missed our pass mark (0.2 eV and 25%, with differences under 50% off and 85% right in sign). Trends between faces are barely tested. No measured case had a halogen, a precursor or a large ligand, or was on Mo or a compound.", "In all 26 whole reactions that were checked against tabulated enthalpies (of metal halides, carbonyls and RuO₄), all four methods put the way from the gaseous precursor to the film too far uphill, by a mean 1.6 to 1.9 eV a molecule (47% to 57% of the mean size). Their spread doesn't show this error, and how it's shared among the steps is unknown.", "That check is of clean faces. Among spectators only two values were checked, water's binding among O on Ru and CO's barrier to burning among O on Rh (with 0.44 of a layer, against the measured 0.5), and the mean absolute error was 0.18 eV (20% of the mean size) in rev-vdW-DF2, 0.33 (37%) in r²SCAN+rVV10, 0.18 (21%) in optB88-vdW and 0.27 (30%) in RPBE. These are too few for a pass.", "A lower arrangement may exist. A fragment that is no step's reactant has seldom had such a start.", "Of 161 random states and tops on covered faces, a search twice as long from another seed found one lower by over 0.1 eV for 29 (18%), by 1.12 eV at most, and only a higher one for 25. It found one for 1 of the 2 that had none.", "In 14 random cases with no spin in the narrower cells, VASP's r²SCAN+rVV10 gave the saddles' heights over their two ends within 0.008 eV of this program's on average (1.0% of their mean size), and 0.04 eV at worst."], "search": "The learned potential PET-MAD relaxed 40 starts, and then 16 changes to the lowest. Another learned potential relaxed the lowest again, with more starts. DFT relaxed 3 of the proposed structures.", "reaction": "Ir(solid) + HF(g) → IrF* + 0.5 H2(g)", "its_energy_eV": {"covered": {"rev-vdW-DF2": -0.8, "r²SCAN+rVV10": -0.99, "optB88-vdW": -1.03, "RPBE": -0.9, "range": "0.23 eV, 25% of their mean size (0.23 eV without RPBE)", "signs": "agree"}, "clean": {"rev-vdW-DF2": 0.88, "r²SCAN+rVV10": 0.87, "optB88-vdW": 0.7, "RPBE": 0.85}}, "rise_from_the_clean_face_eV": {"rev-vdW-DF2": -1.68, "r²SCAN+rVV10": -1.86, "optB88-vdW": -1.73, "RPBE": -1.76, "range": "0.18 eV, 10% of their mean size (0.18 eV without RPBE)", "signs": "agree"}, "in_rev-vdW-DF2": {"bonded": "Ir to 4 Al", "bonded_on_the_clean_face": "Ir to 2 Al and 2 Ir", "bonds_to_the_slab_Å": {"Ir1–Al(l)": [2.37, 2.37, 2.44, 2.45]}, "own_bonds_Å": {"Ir1–F2": 1.94}, "bader_charge_e": "not given, as its basins were doubtful", "work_function_eV": {"the_layer_alone": 4.38, "with_it": 5.12}, "wavenumbers_cm-1": "60 64 130 149 157 547", "structure_Å": "Ir1 0.00 0.00 3.73; F2 -0.61 0.43 5.52; Al(l) -1.46 1.04 2.08; Al(l) 1.12 1.51 2.29; Al(l) 1.65 -1.18 2.36; Al(l) -1.06 -1.55 2.29"}, "run_times": ["a search for a fragment's layers with the learned potential PET-MAD (84 atoms): 885 s on 16 vCPUs (AMD EPYC).", "anneals by molecular dynamics, and relaxations with a learned potential, and not DFT (80 atoms): 128 s on one shared H100.", "relaxations with a learned potential, and not DFT, 2 runs (80 to 82 atoms): 1 to 11 s each on one shared H100.", "rev-vdW-DF2 relaxation of a slab in our DFT code, 7 runs (80 to 82 atoms): 44 to 110 s each on 16 vCPUs (AMD EPYC, Intel Xeon).", "rev-vdW-DF2 single point on a slab in our DFT code, with a search for lower electronic states, 4 runs (80 to 82 atoms): 15 to 234 s each on 16 vCPUs (AMD EPYC).", "a search for a fragment's poses with the learned potential PET-MAD (82 atoms): 130 s on 16 vCPUs (Intel Xeon).", "r²SCAN+rVV10 single point on a slab in our DFT code, with a search for lower electronic states, 2 runs (80 to 82 atoms): 114 to 275 s each on 16 vCPUs (AMD EPYC, Intel Xeon).", "optB88-vdW single point on a slab in our DFT code, with a search for lower electronic states, 2 runs (80 to 82 atoms): 30 to 52 s each on 16 vCPUs (AMD EPYC, Intel Xeon).", "RPBE single point on a slab in our DFT code, with a search for lower electronic states, 2 runs (80 to 82 atoms): 28 to 47 s each on 16 vCPUs (AMD EPYC, Intel Xeon).", "rev-vdW-DF2 force constants of an adsorbate by finite differences in our DFT code (82 atoms): 246 s on 16 vCPUs (Intel Xeon)."]}